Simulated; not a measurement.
{"formula": "Sc8C3NS4", "space_group": "R-3m", "property": "electric field gradients and quadrupole couplings", "method": {"name": "r²SCAN", "program": "dft", "known_error": "In our tests on 74 crystals, 83 quadrupole couplings of various elements lay typically 10% from the measured ones, and within 25% four times in five, though small ones can be far off."}, "notes": ["The gradients are for atoms at rest. Vzz is the tensor's principal value of largest size. A coupling is the size of eQVzz/h, for the isotope's tabulated quadrupole moment Q (Stone, IAEA, INDC(NDS)-0833, 2021). A site's number counts its element's sites in the structure's order."], "caution": "Some of these results are doubtful; see the notes after them.", "structure": {"cell": {"a": 6.863, "c": 17.614}, "sites": [["Sc", "6c", 0, 0, 0.2367], ["Sc", "18h", 0.166, 0.834, 0.0979], ["C", "9d", 0.5, 0, 0.5], ["N", "3b", 0, 0, 0.5], ["S", "3a", 0, 0, 0], ["S", "9e", 0.5, 0, 0]], "relaxed_in": "r²SCAN", "starting_structure": "a calculated one from the Alexandria database"}, "values": {"sites": {"Sc1": {"Vzz_1e21_V_per_m2": 0.4, "asymmetry": 0.0, "Vzz_axis": "along c", "isotope": "45Sc", "quadrupole_coupling_size_MHz": 2.11, "highest_NQR_line_MHz": 0.453}, "Sc2": {"Vzz_1e21_V_per_m2": 1.73, "asymmetry": 0.4, "Vzz_axis": "towards a neighbouring N", "isotope": "45Sc", "quadrupole_coupling_size_MHz": 9.18, "highest_NQR_line_MHz": 1.94}, "C": {"Vzz_1e21_V_per_m2": 0.21, "asymmetry": 0.4}, "N": {"Vzz_1e21_V_per_m2": 0.09, "asymmetry": 0.0, "isotope": "14N", "quadrupole_coupling_size_MHz": 0.042, "highest_NQR_line_MHz": 0.032}, "S1": {"Vzz_1e21_V_per_m2": 1.6, "asymmetry": 0.0, "isotope": "33S", "quadrupole_coupling_size_MHz": 2.69, "highest_NQR_line_MHz": 1.34}, "S2": {"Vzz_1e21_V_per_m2": 1.9, "asymmetry": 0.18, "isotope": "33S", "quadrupole_coupling_size_MHz": 3.2, "highest_NQR_line_MHz": 1.61}}}, "ground_state": {"method": "r²SCAN", "program": "dft", "energy_above_hull_meV_per_atom": 1, "magnetic_order": "none"}, "notes_on_the_results": {"notes": ["At C, N, S1 and S2, a coarser mesh of k-points may change the gradient by up to a quarter, or by 0.04 × 10²¹ V/m² where it is small."]}, "run_times": {"this_property": ["r²SCAN single point with electric field gradients (16 atoms, 1,024 k-points): 13 s on 16 vCPUs (AMD EPYC).", "r²SCAN single point with electric field gradients (16 atoms, 7×7×7 k-mesh): 17 s on 4 vCPUs (AMD EPYC).", "Together these used 4.6 vCPU-minutes."]}}